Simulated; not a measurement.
{"formula": "Fr2LiIr(CN)6", "space_group": "Fm-3m", "property": "refractive index and optical absorption", "method": {"name": "r²SCAN by independent particles, moved to HSE06's gap, without excitons, local fields, phonons or spin–orbit coupling", "program": "dft", "known_error": "In our tests on 54 crystals with direct gaps over 1.2 eV, it missed the refractive index measured below the gap by 3% on average, while Abbe numbers were about a quarter too high, and absorption near the edge was often only half the measured."}, "notes": ["If this gap lies between the filled and the empty d levels of Ir, excitations within that shell can absorb light far below it.", "The onsets share the error of HSE06's gap. In our tests on nine compounds of Pd, Pt or Ir without moments, none an oxide, fluoride or chloride, HSE06 missed the measured gap by 0.3 eV on average, either way.", "Coordinates of k are in the reciprocal axes of the conventional cell.", "The remaining notes are on the crystal's structure and ground state.", "Nearly all the compounds of Fr from which the hull is built are copies of like elements' compounds, so a missing competing phase is likelier than usual.", "The gap in r²SCAN is typically 20 to 30% too narrow, by our tests.", "With spin–orbit coupling a gap in r²SCAN is usually too narrow, so it needn't be nearer the real one than the gap without."], "caution": "Some of these results are doubtful; see the notes after them.", "structure": {"cell": {"a": 10.749}, "sites": [["Fr", "8c", 0.25, 0.25, 0.25], ["Li", "4a", 0, 0, 0], ["Ir", "4b", 0.5, 0.5, 0.5], ["C", "24e", 0.3131, 0, 0], ["N", "24e", 0.205, 0, 0]], "relaxed_in": "r²SCAN", "starting_structure": "a guess, made by putting other elements into another crystal's structure, with its cell estimated from like compounds, by learned potentials and a fit to DFT's volumes"}, "values": {"refractive_index_at_long_wavelengths": 1.73, "electronic_permittivity": 3.01, "refractive_index_at_589_nm": 1.76, "abbe_number": 41, "onset_of_direct_absorption_at_1_per_μm_eV": 6.81, "onset_above_band_gap_eV": 0.39, "onset_of_direct_absorption_at_10_per_μm_eV": 6.81, "direct_absorption_at_589_nm_per_μm": 0, "efficiency_of_an_ideal_solar_cell_0.5_μm_thick_by_direct_absorption_percent": 0.0}, "ground_state": {"method": "r²SCAN", "program": "dft", "energy_above_hull_meV_per_atom": 0, "magnetic_order": "none"}, "notes_on_the_results": {"notes": ["Every transition is moved up by 0.72 eV, which makes the least direct gap 6.81 eV, as in HSE06. The band gap in HSE06 is 6.42 eV, and without phonons nothing is absorbed between the two.", "The transition across r²SCAN's least direct gap, at a point near k = (0.67, 0, 0), is allowed: its Kane energy 2|p|²/m is 2.07 eV, as a mean over polarisations. That is summed over the 2 transitions within about 0.03 eV of the lowest.", "Up to 14 eV, the mean ε₂, smoothed by 0.1 eV, has 5 peaks, of which the lowest in energy and the most prominent are 5.5 at 7.0 eV, 6.5 at 8.4 eV, 4.5 at 9.3 eV and 4.0 at 12.6 eV.", "Spin–orbit coupling, which is left out, narrows the least direct gap by 0.27 eV, and may move the onsets by as much."]}, "run_times": {"this_property": ["HSE06 single point with band energies (16 atoms, 16 k-points, bands at 3 k-points): 23 s on 16 vCPUs (Intel Xeon).", "r²SCAN single point with independent-particle optics, 2 runs (16 atoms, 4×4×4 k-mesh): 23 s (1 k-point for the optics, 45 empty bands) and 3.8 min (70 empty bands, k·p interpolation between the k-points) on 4 vCPUs (Intel Xeon).", "Together these used 23 vCPU-minutes."]}}